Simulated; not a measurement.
{"title": "Co-reactant's ligand exchange, on amorphous SiO₂ with 4.1 OH per nm²: first Si₃H₈ binds at O–H and loses SiH₃ as SiH₄; and in this step H₂O replaces the grafted group's SiH₃ with OH, releasing SiH₄", "sort": "co-reactant's ligand exchange", "process": "Steps of this sort occur in a co-reactant's half-cycle of atomic layer deposition. These molecules and this surface are one of many combinations that were calculated for comparison, and need not be a working process.", "equation": "O–SiH₂(SiH₃)* + H₂O → O–SiH₂(OH)* + SiH₄", "notation": "A star marks what is bound to the surface. The atoms before a grafted atom count the surface's hydrogens that its ligands have taken, and it may be bonded to more. SiH₃ is silyl.", "surface": "amorphous SiO₂ with 4.1 OH per nm², carrying the product of O–H* + Si₃H₈ → O–SiH₂(SiH₃)* + SiH₄. Its Si atom is bonded to one O of the face's own", "molecules": ["Si₃H₈, trisilane", "H₂O, water", "SiH₄, silane"], "series": [{"series": "on several surfaces: first Si₃H₈ binds at X–H and loses SiH₃ as SiH₄; and in this step H₂O replaces the grafted group's SiH₃ with OH, releasing SiH₄", "what_changes": "the surface", "here": "amorphous SiO₂ with 4.1 OH per nm²"}, {"series": "on amorphous SiO₂ with 4.1 OH per nm²: first SiH₂L₂ binds at O–H and loses L as HL; and in this step H₂O replaces the grafted group's L with OH, releasing HL", "what_changes": "the ligand L", "here": "SiH₃"}], "method": {"slab": "The slab was cut from a glass that the learned potential PET-MAD-S 1.6 quenched from the melt, and that r²SCAN+rVV10 relaxed to zero stress. Its lower part is held, and the cut bonds there are capped with H or OH. That potential chose which silanols to condense, and annealed the top, and r²SCAN+rVV10 then chose among several forms. This is one patch of 1.5 nm² of one glass, whose sites differ from each other and from other patches'. It has strained small rings, and hollows about 5 Å deep. For this record DFT relaxed all but the 34 held atoms of the slab's 107 (Si₃₁H₁₆O₆₀), in a periodic cell of 12.05 by 12.04 Å at 91° (1.45 nm²) that is 25 Å high. Any DFT that went into making the slab beforehand, as for its lattice constants, was done in our DFT code, another plane-wave PAW code.", "dft": "Plane-wave PAW DFT in VASP 6.6.1, with a cutoff of 500 eV, the Γ point alone, Gaussian smearing of 0.01 eV and a dipole correction. Each gas is one molecule in a box, at the same cutoff. The PAW datasets are VASP's H_GW, O_GW_new and Si, whose projectors are applied in real space on slabs. Structures were converged on r²SCAN+rVV10's own forces, to 0.03 eV/Å unless a doubt says otherwise, by our optimiser, in which a learned potential only chooses the next point. Each energy is then a single point from a fresh start, with its total moment held at a whole number. Where a closed shell on a slab had orbitals that polarise easily, or a narrow gap, a start with opposed moments was tried too, and a triplet if that won, if the gap was narrow or, in r²SCAN+rVV10, if one atom had filled and empty levels close together. A molecule with a small gap was tried at other total moments. Other methods began from r²SCAN+rVV10's moments, and on a slab kept an open shell's total. The lowest state is given, and that search can miss a lower one. The values in HSE06-D3(BJ), rev-vdW-DF2 and RPBE are such single points on r²SCAN+rVV10's structures, and not those methods' own minima or saddles. RPBE has no dispersion term, so can put a state that dispersion binds, as it does a large adsorbed molecule, far too high. Short launches in RPBE start each run, seed its spins, and print the charges of r²SCAN+rVV10's orbitals, which they then hold still. Their energies and forces, of which VASP can warn, aren't used.", "search": "Paths were searched with the potential PET-MAD (PET-MAD-S 1.6, learned from r²SCAN without spin), with D3(BJ) added. From 2 choices of reacting atoms it relaxed 199 poses with the bonds half made, tried to climb from 32 of them to saddles, and drove the bonds from 20 other starts, and found 23 paths, repeats included. The choices were of these sorts: at the grafted Si, with the molecule's hydrogen going straight to the SiH₃; at the grafted Si, with the molecule's proton passed on by an OH bonded to one Si. A second learned potential made 154 further searches for saddles and relaxed 200 poses of the adsorbed gas. The path that is given began as the second potential's proposal. 7 of the lowest paths were then tried in DFT. The record gives one that runs downhill from the gas if there is one, and otherwise the lowest, preferring those without side reactions. Each saddle has a negative curvature in DFT, and was followed down on both sides. A lower path, or another reaction altogether, may exist. Any barrier between the gas and the path's start wasn't searched for in DFT.", "clusters": "A value “on a cluster” is the slab's in HSE06-D3(BJ), plus the named method's less HSE06-D3(BJ)'s on H8O2Si2, which is cut from each structure around the reacting atoms, with H on its 1 cut bonds. A gas is its own cluster. Those runs are PySCF's, all-electron and scalar-relativistic (X2C), with density fitting and no counterpoise correction. The functionals are in x2c-TZVPPall with added diffuse functions, and the VV10 and rVV10 terms are evaluated on densities that were converged without them. CCSD(T) is on restricted Hartree–Fock orbitals in x2c-TZVPPall, with a frozen core, and without the empty natural orbitals that MP2 and HSE06 hardly fill. MP2 adds those orbitals and the step to x2c-QZVPPall with diffuse functions, without extrapolating. Whatever the cluster leaves out, such as most of a molecule's binding by dispersion, stays the hybrid's. As a test of the cut, the change from r²SCAN+rVV10 to HSE06-D3(BJ) in the barrier differs by 0.00 eV between cluster and slab, or 0% of that value. In six other cases, ωB97M-V's values on a cluster lay a mean 0.07 eV (6%) from its values on the whole slab in our DFT code, mostly binding more, and 0.19 eV (25%) for one adsorption.", "zero_point_terms": "They are harmonic, from the vibrations of 11 atoms at and around the reacting bonds, with all the others held. Each is for r²SCAN+rVV10's own states, and needn't suit a method whose value is between others. DFT's are from central differences of 0.03 Å, which soften the turning of an X–H, so that a free H₂'s or HF's reads up to about 200i cm⁻¹. "}, "known_errors": ["This sort of step missed our check against measurements. Against 4 measured apparent activation energies, of silanes with silica's OH and of water with Al–CH₃, with zero-point terms added, r²SCAN+rVV10 was off by 0.27 eV on average (31% of their mean size), and too low in 2. On the same structures the error was 0.26 eV (30%) in HSE06-D3(BJ), 0.28 eV (33%) in rev-vdW-DF2, 0.48 eV (56%) in RPBE. Of 5 differences over 0.3 eV between those cases, r²SCAN+rVV10 had the right sign in 3, and was off by 0.45 eV (55%) on average. One reference was measured in supercritical CO₂, and one is our slope through two measured rates. No barrier of a metal precursor, or on a nitride, was checked. As a rough test of energies, one molecule's ligand exchanges in r²SCAN+rVV10 released this share of a whole cycle's measured heat, which includes the film's condensation: 72% for Al₂O₃. These checks, and any counts of repeated searches, are from calculations in our DFT code, another code. On our DFT code's structures for 81 cases, VASP's barriers and energies differed from that code's by a mean 0.016 eV in r²SCAN+rVV10 (1.4% of their mean size), by 0.009 eV or less in HSE06-D3(BJ) and RPBE (under 1%), and by 0.031 eV in rev-vdW-DF2 (3%). In the 38 quickest of 64 cases that were repeated whole, r²SCAN+rVV10's values differed by a median 0.013 eV (1%). But three of those searches ended with another path or site, and had values up to fourfold, or 1.5 eV, apart.", "In 97 random steps of this kind, searched with one potential, a second search with twice the tries found a path more than 0.1 eV lower, or one with no barrier, in 16, where barriers averaged 0.9 eV. Three slower ones hadn't ended, and neither search can find a mechanism that wasn't among its routes.", "In our DFT code, a finer k-mesh moved barriers and reaction energies by under 0.01 eV on average (under 1%), and by 0.17 eV at most.", "Energies are electronic ones, extrapolated to no smearing, with no zero-point, thermal or entropy terms and no spin–orbit coupling. They hold for this slab and coverage, and the slab's size wasn't varied for this case."], "reacting_bonds": {"site_and_mechanism": "at the grafted Si, with the molecule's hydrogen going straight to the SiH₃", "bonds_to_form": ["H109–Si104", "Si101–O108"], "bonds_to_break": ["O108–H109", "Si101–Si104"]}, "outcome": "One saddle was found on the path.", "values": [{"quantity": "barrier", "definition": "The energy of the saddle less that of the adsorbed complex. The path itself starts 0.28 eV above the latter, and no barrier between those two was calculated.", "eV": {"r²SCAN+rVV10": 1.63, "CCSD(T) on a cluster": 1.87, "HSE06-D3(BJ)": 1.69, "rev-vdW-DF2": 1.63, "RPBE": 1.61, "ωB97M-V on a cluster": 1.74}, "agreement": "The slab's 3 methods with dispersion span 0.06 eV, or 4% of r²SCAN+rVV10's value.", "zero_point_term_to_add_eV": {"r²SCAN+rVV10": -0.07}}, {"quantity": "saddle's energy from the gas", "definition": "The energy of the saddle less that of the reactants apart. It's negative where the saddle lies below the gas's level.", "eV": {"r²SCAN+rVV10": 0.94, "CCSD(T) on a cluster": 1.28, "HSE06-D3(BJ)": 1.09, "rev-vdW-DF2": 0.99, "RPBE": 1.35, "ωB97M-V on a cluster": 1.14}, "agreement": "The slab's 3 methods with dispersion agree on the sign, and span 0.15 eV, or 16% of r²SCAN+rVV10's value. RPBE, without dispersion, has the same sign as r²SCAN+rVV10.", "zero_point_term_to_add_eV": {"r²SCAN+rVV10": 0.04}}, {"quantity": "reverse barrier", "definition": "The energy of the saddle less that of the path's end.", "eV": {"r²SCAN+rVV10": 2.54, "CCSD(T) on a cluster": 2.89, "HSE06-D3(BJ)": 2.5, "rev-vdW-DF2": 2.45, "RPBE": 2.42, "ωB97M-V on a cluster": 2.76}, "agreement": "The slab's 3 methods with dispersion span 0.09 eV, or 4% of r²SCAN+rVV10's value.", "zero_point_term_to_add_eV": {"r²SCAN+rVV10": -0.01}}, {"quantity": "adsorption energy", "definition": "The energy of the adsorbed complex less that of the reactants apart. It's negative where the gas binds, before it reacts. Only places near the reacting sites were searched.", "eV": {"r²SCAN+rVV10": -0.7, "CCSD(T) on a cluster": -0.59, "HSE06-D3(BJ)": -0.6, "rev-vdW-DF2": -0.64, "RPBE": -0.26, "ωB97M-V on a cluster": -0.6}, "agreement": "The slab's 3 methods with dispersion agree on the sign, and span 0.10 eV, or 14% of r²SCAN+rVV10's value. RPBE, without dispersion, has the same sign as r²SCAN+rVV10.", "zero_point_term_to_add_eV": {"r²SCAN+rVV10": 0.1}}, {"quantity": "reaction energy", "definition": "The energy of the products apart less that of the reactants apart. It's negative where the step releases energy. The surface after was relaxed from this path's end, and may not be in its lowest form.", "eV": {"r²SCAN+rVV10": -1.32, "CCSD(T) on a cluster": -1.23, "HSE06-D3(BJ)": -1.01, "rev-vdW-DF2": -1.13, "RPBE": -1.13, "ωB97M-V on a cluster": -1.23}, "agreement": "The slab's 3 methods with dispersion agree on the sign, and span 0.31 eV, or 23% of r²SCAN+rVV10's value. RPBE, without dispersion, has the same sign as r²SCAN+rVV10.", "zero_point_term_to_add_eV": {"r²SCAN+rVV10": 0.02}}, {"quantity": "reaction energy to the lowest product found", "definition": "The same equation's energy, to the lowest product of a separate search over sites and conformers, which a learned potential proposed and DFT relaxed. No path to that product was calculated. This case's series take this value. Its route or site, before it relaxed: at the grafted Si, with the molecule's hydrogen going straight to the SiH₃. In it Si101 is bonded to H102, H103, O92 and O108; O108 is bonded to H110 and Si101.", "eV": {"r²SCAN+rVV10": -1.42, "HSE06-D3(BJ)": -1.18, "rev-vdW-DF2": -1.29, "RPBE": -1.18}, "agreement": "The slab's 3 methods with dispersion agree on the sign, and span 0.24 eV, or 17% of r²SCAN+rVV10's value. RPBE, without dispersion, has the same sign as r²SCAN+rVV10."}, {"quantity": "reaction energy before anything leaves", "definition": "The energy of the path's end less that of the reactants apart.", "eV": {"r²SCAN+rVV10": -1.6, "CCSD(T) on a cluster": -1.61, "HSE06-D3(BJ)": -1.41, "rev-vdW-DF2": -1.46, "RPBE": -1.07, "ωB97M-V on a cluster": -1.61}, "agreement": "The slab's 3 methods with dispersion agree on the sign, and span 0.19 eV, or 12% of r²SCAN+rVV10's value. RPBE, without dispersion, has the same sign as r²SCAN+rVV10.", "zero_point_term_to_add_eV": {"r²SCAN+rVV10": 0.04}}, {"quantity": "desorption energy of what leaves", "definition": "The energy of the products apart less that of the path's end. It includes the surface's relaxation afterwards, and no barrier to it was searched for.", "eV": {"r²SCAN+rVV10": 0.28, "CCSD(T) on a cluster": 0.38, "HSE06-D3(BJ)": 0.4, "rev-vdW-DF2": 0.33, "RPBE": -0.05, "ωB97M-V on a cluster": 0.38}, "agreement": "The slab's 3 methods with dispersion agree on the sign, and span 0.12 eV, or 43% of r²SCAN+rVV10's value. RPBE, without dispersion, has the opposite sign to r²SCAN+rVV10.", "zero_point_term_to_add_eV": {"r²SCAN+rVV10": -0.03}}], "rate_constants": {"about": "log₁₀ of rates in s⁻¹ over one saddle at one site, by harmonic transition-state theory. Each takes its method's energies, and r²SCAN+rVV10's quantum vibrations of the atoms that the zero-point terms cover, with those under 50 cm⁻¹ raised to that. The spread is that of the methods with dispersion. It isn't the whole error, since tunnelling, other paths, anharmonic motion and the other atoms' entropy are left out. None is given where a barrier is too low for the theory, or from a molecule that the method binds by under 3kT. They haven't been checked against measurements, and aren't rates of growth or etching.", "tables": [{"of": "From the gas over the saddle. It's for a free site and an ideal gas at 1 Torr, and holds while adsorbed molecules mostly desorb again. None is given where they would mostly fill the site.", "rates": [{"celsius": 100, "log10_per_second": {"r²SCAN+rVV10": -11.6, "CCSD(T) on a cluster": -16.3, "HSE06-D3(BJ)": -13.7, "rev-vdW-DF2": -12.4, "RPBE": -17.3, "ωB97M-V on a cluster": -14.4}, "spread_in_decades": 4.7}, {"celsius": 200, "log10_per_second": {"r²SCAN+rVV10": -9.0, "CCSD(T) on a cluster": -12.7, "HSE06-D3(BJ)": -10.7, "rev-vdW-DF2": -9.6, "RPBE": -13.4, "ωB97M-V on a cluster": -11.2}, "spread_in_decades": 3.7}, {"celsius": 300, "log10_per_second": {"r²SCAN+rVV10": -7.3, "CCSD(T) on a cluster": -10.3, "HSE06-D3(BJ)": -8.7, "rev-vdW-DF2": -7.8, "RPBE": -11.0, "ωB97M-V on a cluster": -9.1}, "spread_in_decades": 3.0}, {"celsius": 400, "log10_per_second": {"r²SCAN+rVV10": -6.1, "CCSD(T) on a cluster": -8.7, "HSE06-D3(BJ)": -7.2, "rev-vdW-DF2": -6.5, "RPBE": -9.2, "ωB97M-V on a cluster": -7.6}, "spread_in_decades": 2.6}]}, {"of": "From the adsorbed complex over the saddle. The molecule can desorb instead, so this doesn't rank gases by how readily they react.", "rates": [{"celsius": 100, "log10_per_second": {"r²SCAN+rVV10": -9.4, "CCSD(T) on a cluster": -12.7, "HSE06-D3(BJ)": -10.3, "rev-vdW-DF2": -9.4, "RPBE": -9.1, "ωB97M-V on a cluster": -10.9}, "spread_in_decades": 3.3}, {"celsius": 200, "log10_per_second": {"r²SCAN+rVV10": -5.1, "CCSD(T) on a cluster": -7.6, "HSE06-D3(BJ)": -5.7, "rev-vdW-DF2": -5.1, "RPBE": -4.8, "ωB97M-V on a cluster": -6.2}, "spread_in_decades": 2.5}, {"celsius": 300, "log10_per_second": {"r²SCAN+rVV10": -2.2, "CCSD(T) on a cluster": -4.3, "HSE06-D3(BJ)": -2.8, "rev-vdW-DF2": -2.2, "RPBE": -2.0, "ωB97M-V on a cluster": -3.2}, "spread_in_decades": 2.1}, {"celsius": 400, "log10_per_second": {"r²SCAN+rVV10": -0.2, "CCSD(T) on a cluster": -2.0, "HSE06-D3(BJ)": -0.7, "rev-vdW-DF2": -0.2, "RPBE": null, "ωB97M-V on a cluster": -1.1}, "spread_in_decades": 1.8}]}, {"of": "Backwards from the path's end over the saddle. The molecule can desorb instead, so this doesn't rank gases by how readily they react.", "rates": [{"celsius": 100, "log10_per_second": {"r²SCAN+rVV10": -23.3, "CCSD(T) on a cluster": -28.1, "HSE06-D3(BJ)": -22.8, "rev-vdW-DF2": -22.1, "RPBE": null, "ωB97M-V on a cluster": -26.3}, "spread_in_decades": 6.0}, {"celsius": 200, "log10_per_second": {"r²SCAN+rVV10": -16.2, "CCSD(T) on a cluster": -19.9, "HSE06-D3(BJ)": -15.8, "rev-vdW-DF2": -15.2, "RPBE": null, "ωB97M-V on a cluster": -18.5}, "spread_in_decades": 4.7}, {"celsius": 300, "log10_per_second": {"r²SCAN+rVV10": -11.5, "CCSD(T) on a cluster": -14.6, "HSE06-D3(BJ)": -11.2, "rev-vdW-DF2": -10.7, "RPBE": null, "ωB97M-V on a cluster": -13.4}, "spread_in_decades": 3.9}, {"celsius": 400, "log10_per_second": {"r²SCAN+rVV10": -8.3, "CCSD(T) on a cluster": -10.9, "HSE06-D3(BJ)": -8.0, "rev-vdW-DF2": -7.6, "RPBE": null, "ωB97M-V on a cluster": -9.9}, "spread_in_decades": 3.3}]}]}, "notes": ["HSE06-D3(BJ)'s exact exchange is on VASP's coarser grid (PRECFOCK = Fast). "], "states": {"about": "All of these are r²SCAN+rVV10's, unless a key names another method. An atom's number is its place in the cell, and a bonded neighbour is any atom within about 1.3 times the sum of the covalent radii, which at a saddle can be a mere contact. Energies count from the surface before the step, with any arriving gas far away. An imaginary wavenumber is from DFT's curvature along a direction that the optimiser's model gave, so its size is roughly a lower limit. Stiff vibrations are the harmonic ones above 1300 cm⁻¹, of the atoms around the reacting bonds alone. A slab's gap and edges are those of the whole thin slab at its k-points, surface states and underside included, so they aren't the material's own. Where a molecule has no bound empty level, its LUMO is a state of its box. The dipole is the whole cell's, and is positive where its positive end is on top. Bader's charges are from VASP's smooth valence density, in basins that critic2 found, and in tests lay up to 0.23 e from those of our DFT code (about 6% of Si's, and 10% of H's). ", "in_order": [{"state": "the surface before the step", "is": "a minimum", "lengths_Å": {"Si101–Si104": 2.35}, "stiff_vibrations_per_cm": [2155, 2209, 2227, 2230, 2248], "bonded_neighbours_Å": {"Si101": "H102 1.48, H103 1.49, O92 1.64, Si104 2.35", "Si104": "H106 1.48, H105 1.48, H107 1.50, Si101 2.35"}, "bader_charges_e": {"Si101": 2.18, "Si104": 1.85}, "gap_eV": {"r²SCAN+rVV10": 5.6, "HSE06-D3(BJ)": 6.35}, "band_edges_from_the_vacuum_eV": {"r²SCAN+rVV10": {"highest_filled": -7.6, "lowest_empty": -2.0}, "HSE06-D3(BJ)": {"highest_filled": -8.13, "lowest_empty": -1.78}}, "dipole_e_Å": -0.55}, {"state": "the arriving gas", "is": "a molecule of H₂O", "lengths_Å": {"O108–H109": 0.96}, "stiff_vibrations_per_cm": [1629, 3778, 3882], "bonded_neighbours_Å": {"O108": "H109 0.96, H110 0.96", "H109": "O108 0.96"}, "bader_charges_e": {"O108": -1.25, "H109": 0.62}, "homo_lumo_gap_eV": {"r²SCAN+rVV10": 7.19, "HSE06-D3(BJ)": 7.95}}, {"state": "the adsorbed complex", "is": "a minimum off the path, the lowest that was found with the gas whole, which may lie at another site", "energy_eV": -0.7, "lengths_Å": {"O108–H109": 0.97, "O108–H100": 1.64, "H110–O92": 1.94}, "stiff_vibrations_per_cm": [1622, 2200, 2213, 2219, 2227, 2241, 3603, 3774], "bonded_neighbours_Å": {"O92": "Si71 1.62, Si101 1.67", "H100": "O99 1.00", "O108": "H109 0.97, H110 0.97", "H109": "O108 0.97", "H110": "O108 0.97"}, "bader_charges_e": {"O92": -1.64, "H100": 0.7, "O108": -1.3, "H109": 0.66, "H110": 0.66, "sum over the atoms from the gas": 0.02}, "gap_eV": {"r²SCAN+rVV10": 5.48, "HSE06-D3(BJ)": 6.21}, "dipole_e_Å": -0.73}, {"state": "the path's start", "is": "a minimum", "energy_eV": -0.42, "lengths_Å": {"H109–Si104": 3.42, "Si101–O108": 3.07, "O108–H109": 0.96, "Si101–Si104": 2.34}}, {"state": "the saddle", "is": "a saddle", "energy_eV": 0.94, "lengths_Å": {"H109–Si104": 2.28, "Si101–O108": 1.78, "O108–H109": 1.03, "Si101–Si104": 2.8}, "angles_deg": {"O108–H109–Si104": 134, "Si101–Si104–H109": 48, "H109–O108–Si101": 95, "Si104–Si101–O108": 81}, "imaginary_wavenumber_per_cm": 321, "stiff_vibrations_per_cm": [1440, 1988, 2144, 2155, 2157, 2221, 2666, 2720], "bonded_neighbours_Å": {"Si101": "H103 1.48, H102 1.49, O92 1.65, O108 1.78, Si104 2.80", "Si104": "H105 1.50, H106 1.50, H107 1.53, Si101 2.80", "O108": "H110 1.02, H109 1.03, Si101 1.78", "H109": "O108 1.03"}, "bader_charges_e": {"Si101": 2.78, "Si104": 1.47, "O108": -1.46, "H109": 0.6}, "gap_eV": {"r²SCAN+rVV10": 3.48, "HSE06-D3(BJ)": 4.09}, "dipole_e_Å": -0.74}, {"state": "the path's end", "is": "a minimum", "energy_eV": -1.6, "lengths_Å": {"H109–Si104": 1.49, "Si101–O108": 1.63, "O108–H109": 3.83, "Si101–Si104": 4.75}, "stiff_vibrations_per_cm": [2178, 2231, 2240, 2254, 2260, 2271, 3550], "bonded_neighbours_Å": {"Si101": "H103 1.47, H102 1.48, O108 1.63, O92 1.65", "Si104": "H106 1.48, H105 1.48, H107 1.48, H109 1.49", "O108": "H110 0.97, Si101 1.63", "H109": "Si104 1.49"}, "bader_charges_e": {"Si101": 2.94, "Si104": 2.59, "O108": -1.5, "H109": -0.67}, "gap_eV": {"r²SCAN+rVV10": 6.06, "HSE06-D3(BJ)": 7.0}, "dipole_e_Å": -0.62}, {"state": "the surface after the step", "is": "a minimum", "lengths_Å": {"Si101–O108": 1.63}, "stiff_vibrations_per_cm": [2239, 2252, 3535], "bonded_neighbours_Å": {"Si101": "H103 1.48, H102 1.48, O108 1.63, O92 1.64", "O108": "H110 0.98, Si101 1.63"}, "bader_charges_e": {"Si101": 2.95, "O108": -1.5}, "gap_eV": {"r²SCAN+rVV10": 6.05, "HSE06-D3(BJ)": 6.97}, "band_edges_from_the_vacuum_eV": {"r²SCAN+rVV10": {"highest_filled": -8.07, "lowest_empty": -2.02}, "HSE06-D3(BJ)": {"highest_filled": -8.79, "lowest_empty": -1.83}}, "dipole_e_Å": -0.59}, {"state": "the leaving gas", "is": "a molecule of SiH₄", "lengths_Å": {"H109–Si104": 1.48}, "stiff_vibrations_per_cm": [2233, 2242, 2243, 2244], "bonded_neighbours_Å": {"Si104": "H105 1.48, H107 1.48, H106 1.48, H109 1.48", "H109": "Si104 1.48"}, "bader_charges_e": {"Si104": 2.6, "H109": -0.65}, "homo_lumo_gap_eV": {"r²SCAN+rVV10": 8.76, "HSE06-D3(BJ)": 9.01}}]}, "structures": {"about": "Positions in Å of the reacting groups and the atoms that hold them, with the vacuum along +z. The slab is periodic in its plane, so two bonded atoms may be printed a cell apart. The minima and saddles are r²SCAN+rVV10's.", "the path's start": "O92 11.25 0.78 15.75; Si101 12.03 0.74 17.19; H102 11.08 0.45 18.29; H103 13.01 -0.37 17.12; Si104 13.15 2.78 17.47; H105 12.58 3.63 18.55; H106 14.60 2.60 17.73; H107 13.04 3.53 16.19; O108 9.96 3.00 17.36; H109 9.87 3.31 18.27; H110 9.06 2.72 17.10", "the saddle": "O92 11.14 0.77 15.81; Si101 10.70 0.93 17.39; H102 9.54 -0.01 17.50; H103 11.64 0.43 18.42; Si104 12.69 2.89 17.53; H105 13.25 3.26 18.87; H106 13.68 1.91 16.98; H107 13.06 4.13 16.71; O108 9.66 2.34 17.70; H109 10.42 3.03 17.60; H110 8.82 2.48 17.14", "the path's end": "O92 11.17 0.83 15.82; Si101 10.90 1.45 17.32; H102 10.27 0.39 18.13; H103 12.20 1.88 17.85; Si104 14.83 3.53 15.65; H105 15.27 3.19 17.02; H106 15.31 2.53 14.68; H107 15.31 4.89 15.28; O108 9.96 2.78 17.25; H109 13.34 3.53 15.62; H110 9.00 2.66 17.08"}, "run_times": ["search for the lowest product with the learned potential PET-MAD and D3(BJ), 2 runs (110 to 112 atoms): 716 to 806 s each on 16 vCPUs (AMD EPYC).", "first guesses at the step's saddles with the learned potential PET-MAD and D3(BJ), 2 runs (110 to 112 atoms): 451 to 570 s each on 16 vCPUs (AMD EPYC).", "relaxations with a learned potential, and not DFT, 3 runs (105 to 110 atoms): 40 to 59 s each on one shared H100.", "checks of the proposed structures with the learned potential PET-MAD and D3(BJ), 3 runs (110 to 112 atoms): 65 to 233 s each on 8 vCPUs (AMD EPYC).", "search for the step's paths with the learned potential PET-MAD and D3(BJ) (110 atoms): 7,243 s on 16 vCPUs (AMD EPYC).", "searches for saddles and their ends with a learned potential, and not DFT, 3 runs (110 atoms): 39 to 170 s each on one shared H100.", "single points of a molecule or a capped cluster in HSE06-D3(BJ), ωB97M-V, r²SCAN+rVV10, in a triple-zeta basis, in PySCF, 7 runs (3 to 12 atoms): 11 to 69 s each on 8 vCPUs (AMD EPYC).", "CCSD(T) of a molecule or a capped cluster in a triple-zeta basis, with MP2 in a quadruple-zeta one, in PySCF, 7 runs (3 to 12 atoms): 9 to 56 s each on 8 vCPUs (AMD EPYC)."]}